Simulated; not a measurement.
{"formula": "Ca3SiO", "space_group": "Pnma", "property": "vacancy", "of": {"defect": "Si vacancy", "charge": 0}, "method": {"name": "r²SCAN supercell, relaxed in a fixed cell", "program": "dft", "known_error": "In 25 pure metals the vacancy's energy was 0.3 eV from the measured one on average and up to 1.1 eV off, and five vacancies other than O's in compounds with a gap were 0.2 to 1.1 eV too low; no alloy or metallic compound was checked, and of magnetic compounds only two oxides, whose O vacancies were 0.3 and 0.9 eV too high."}, "notes": ["It is in a supercell of 80 atoms that repeats every 13.3 Å.", "In the compound the chemical potential of Si is at most its element's, and wherever it is lower, the vacancy costs less by as much.", "This functional tends to spread electrons that may really be localised, with a distortion and a deep level, and no starting structure was made to localise one.", "Only the neutral defect was calculated, though in a crystal with a gap a charged one may cost less."], "caution": "Some of these results are doubtful; see the notes after them.", "structure": {"cell": {"a": 6.638, "b": 9.396, "c": 6.656}, "sites": [["Ca", "4c", -0.0016, 0.25, 0.035], ["Ca", "8d", 0.2366, 0.5177, 0.2634], ["Si", "4c", 0.0055, 0.25, 0.5009], ["O", "4a", 0, 0, 0]], "relaxed_in": "r²SCAN", "starting_structure": "a measured one from the Crystallography Open Database"}, "values": {"formation_energy_with_its_atom_put_in_its_element_eV": 3.05, "the_same_with_no_atom_moved_eV": 3.55, "element_as": "Si (space group Fd-3m)", "change_of_net_moment_muB": null}, "ground_state": {"method": "r²SCAN", "program": "dft", "energy_above_hull_meV_per_atom": 0, "magnetic_order": "none"}, "notes_on_the_results": {"notes": ["Relaxing moves the nearest atoms: 12 Ca by 0.09 Å outwards on average.", "It has no moment. A state with 0.9 μB lies 0.08 eV lower in this cell. It was set aside, since it lies higher once each has its estimated correction for band filling. That estimate is rough for such a vacancy, so its moment is unsure. The crystal's gap in r²SCAN is 0.33 eV, and the vacancy leaves 2.0 electrons in the conduction band or near it. Electrons or holes crowd the band of so small a cell, and an estimate of that, 0.59 eV, has been taken off the energy. Even so, the vacancy's energy can lie 0.5 eV from a lone one's.", "A learned potential (PET-OMat) gave DFT its first guess, and found no other low minimum by pushing the atoms around this vacancy.", "The remaining notes are on the crystal's structure and ground state.", "In r²SCAN, a gap as narrow as this crystal's is often half the real one, or less."]}, "run_times": {"this_property": ["The learned potential PET-OMat, relaxations of a supercell with a vacancy (79 atoms, 1 defect position): 1.9 min on 16 vCPUs (AMD EPYC).", "r²SCAN relaxation in a fixed cell, 3 runs (8 k-points): from 45 s (80 atoms, 4 steps) to 4.8 min (79 atoms, spin-polarised, 10 steps) on 16 vCPUs (AMD EPYC), summing to 7.0 min.", "r²SCAN single point, 4 runs (79 atoms): from 33 s (8 k-points) to 2.0 min (8 k-points, spin-polarised) on 16 vCPUs (AMD EPYC), summing to 5.8 min.", "r²SCAN single point, 2 runs (20 atoms): 15 s (32 k-points) and 29 s (108 k-points) on 4 vCPUs (AMD EPYC).", "Together these used 4.0 vCPU-hours.", "Its runs, timed or not, include those on the perfect crystal, but not any shared ones behind its element's energy."]}}